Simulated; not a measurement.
{"formula": "Co2In3", "space_group": "C2/m", "property": "magnetic moments under pressure", "method": {"name": "r²SCAN, from cells of slightly less and more volume with the shape and atoms relaxed, at 0 K", "program": "dft", "known_error": "In our tests of r²SCAN on three strongly magnetic metals, the net moment's fall with pressure was within 12% of the measured one in two of them, but three times too small in YFe₂, and in 29 crystals whose d ln m/d ln V was 1 or more, another meta-GGA found no magnetic order in half, and typically differed by a factor of two in the rest."}, "notes": ["The remaining notes are on the crystal's structure and ground state.", "r²SCAN puts the magnetic metals Cr, Fe and Co too low in energy beside many of their compounds, so one that has been made can seem unstable, most of all where that element is among its competing phases.", "r²SCAN can give a metal moments that are too large, or that the real one lacks, and can choose the wrong order."], "caution": "The crystal's structure or ground state is in some doubt; see the notes after the results.", "values": {"log_moment_slope_with_log_volume": 1.16, "hydrostatic_bulk_modulus_GPa": 84.9}, "structure": {"cell": {"a": 7.535, "b": 4.576, "c": 5.314, "beta": 91.65}, "sites": [["Co", "4i", 0.3533, 0, 0.8794], ["In", "2a", 0, 0, 0], ["In", "4i", 0.3246, 0, 0.3664]], "relaxed_in": "r²SCAN", "starting_structure": "a calculated one from the Alexandria database"}, "ground_state": {"method": "r²SCAN", "program": "dft", "energy_above_hull_meV_per_atom": 86, "magnetic_order": "antiferromagnetic"}, "notes_on_the_results": {"notes": ["With 2% less and more volume (steps of 0.02 in ln V), and the shape and atoms relaxed, in the same magnetic order, the pressure changes by +1.78 and −1.61 GPa, which is a bulk modulus of 84.9 GPa. Each 1% of volume changes a by 0.38%, b by 0.37% and c by 0.26%, and the angles too.", "The integral of the spin density's size, which is 0.72 μB per atom, changes by −2.39% when squeezed and by +2.26% when stretched, so d ln m/d ln V is 1.16.", "The remaining notes are on the crystal's structure and ground state.", "The crystal's relaxation began in space group P-3m1 with 5 atoms in the primitive cell, and didn't keep that symmetry.", "Against the structure on which the magnetic orders were first compared, the lowest one's relaxation strains the crystal by up to 4.0% and shifts atoms by up to 0.19 Å."]}, "run_times": {"this_property": ["r²SCAN relaxation in a fixed cell, 7 runs (10 atoms, 480 k-points, spin-polarised): from 25 s (2 steps) to 52 s (3 steps) on 16 vCPUs (Intel Xeon), summing to 4.7 min."]}}